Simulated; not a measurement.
{"formula": "TiVW", "space_group": "P3m1", "property": "magnetic moments under pressure", "method": {"name": "r²SCAN, from cells of slightly less and more volume with the shape and atoms relaxed, at 0 K", "program": "dft", "known_error": "In our tests of r²SCAN on three strongly magnetic metals, the net moment's fall with pressure was within 12% of the measured one in two of them, but three times too small in YFe₂, and in 29 crystals whose d ln m/d ln V was 1 or more, another meta-GGA found no magnetic order in half, and typically differed by a factor of two in the rest."}, "notes": ["r²SCAN can give V, Cr or Mn moments that are too large, or that the real metal lacks, and may then make it far too soft. In one test, on ten metals in which a third or more of the atoms were of those elements and had at least 1 μB, three bulk moduli were 24 to 43% below the measured ones, and the rest within 18%.", "The values leave out spin–orbit coupling.", "The remaining notes are on the crystal's structure and ground state.", "r²SCAN can give a metal moments that are too large, or that the real one lacks, and can choose the wrong order."], "structure": {"cell": {"a": 4.395, "c": 2.759}, "sites": [["Ti", "1a", 0, 0, 0], ["V", "1b", "1/3", "2/3", 0.3658], ["W", "1c", "2/3", "1/3", 0.6463]], "relaxed_in": "r²SCAN", "starting_structure": "a calculated one from the Alexandria database"}, "values": {"log_moment_slope_with_log_volume": 4.66, "hydrostatic_bulk_modulus_GPa": 174}, "ground_state": {"method": "r²SCAN", "program": "dft", "energy_above_hull_meV_per_atom": 39, "magnetic_order": "antiferromagnetic"}, "notes_on_the_results": {"notes": ["With 2% less and more volume (steps of 0.02 in ln V), and the shape and atoms relaxed, in the same magnetic order, the pressure changes by +3.61 and −3.36 GPa, which is a bulk modulus of 174 GPa. Each 1% of volume changes a by 0.31% and c by 0.37%.", "The integral of the spin density's size, which is 0.63 μB per atom, changes by −9.62% when squeezed and by +9.03% when stretched, so d ln m/d ln V is 4.66."]}, "run_times": {"this_property": ["r²SCAN relaxation in a fixed cell, 5 runs (6 atoms, 972 k-points, spin-polarised): from 12 s to 22 s (both of those: 3 steps) on 16 vCPUs, summing to 82 s."]}}